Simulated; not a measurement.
{"formula": "Tl4Sc3USe8", "space_group": "R-3m", "property": "magnetic ordering temperature, exchange couplings and magnons", "method": {"name": "r²SCAN linear response, with a classical Monte Carlo", "program": "The DFT code and UppASD 6.0.2", "known_error": "Our tests had too few crystals with such spins to give its error."}, "notes": ["These values belong to the calculated collinear order, which may well not be the real one, and another order would have others.", "The spins are turned slightly, with all the electrons free to relax, and the energy is mapped on E = −Σ J e·e over pairs of unit vectors, so a positive J favours parallel spins.", "The response is on a k-mesh of 32 points, with 332 empty bands and a smearing of 0.05 eV.", "The Curie–Weiss temperature is much rougher than an ordering temperature, and can have the wrong sign where couplings compete.", "With the same couplings, quantum spins S would have mean-field and Curie–Weiss temperatures (S + 1)/S times as large as these classical ones.", "The remaining notes are on the crystal's structure and ground state.", "A partly filled 5f shell has several states in r²SCAN, and a calculation can end in one that is up to 0.1 eV per atom above the lowest, with another gap and another ranking of the magnetic orders.", "The ground state's moments on uranium are the spins alone, without the orbital moments that spin–orbit coupling brings. The real moments on uranium, and their order, may be quite different, or they may vanish.", "r²SCAN puts the filled 5f levels of uranium too high and the empty ones too low, so the real gap may be much wider than r²SCAN's.", "The ground state's band edges weren't searched for again with spin–orbit coupling, so its gap with that may be too wide. The ground state's two gaps alone don't show whether spin–orbit coupling has inverted the bands.", "With spin–orbit coupling a gap in r²SCAN+rVV10 is usually too narrow, unless the bands are inverted, so it needn't be nearer the real one than the gap without.", "r²SCAN+rVV10 can choose the wrong magnetic order, or give one to a crystal that really has none."], "caution": "Some of these results are doubtful; see the notes after them.", "structure": {"cell": {"a": 8.01, "c": 23.114}, "sites": [["Tl", "3a", 0, 0, 0], ["Tl", "9e", 0.5, 0, 0], ["Sc", "9d", 0.5, 0, 0.5], ["U", "3b", 0, 0, 0.5], ["Se", "6c", 0, 0, 0.2312], ["Se", "18h", 0.1588, 0.8412, 0.0996]], "relaxed_in": "r²SCAN+rVV10", "starting_structure": "a calculated one from the Alexandria database"}, "values": {"neel_temperature_K": null}, "ground_state": {"method": "r²SCAN+rVV10", "program": "dft", "energy_above_hull_meV_per_atom": 18, "magnetic_order": "antiferromagnetic"}, "notes_on_the_results": {"notes": ["Because of the f moments of U, none of the figures below is given as a value.", "In this calculation it is an insulator, with a gap of 0.26 eV. That is judged on a k-mesh, between whose points so narrow a gap may close. Its spins are U 3.00 μB, with what they induce around them. Spin–orbit coupling is left out, and the functional describes the f moments of U badly, so what follows may be far from the truth.", "The chief couplings in meV, each with the first atom's number of such neighbours and how their spins lie: U–U +1.41 (2 at 8.01 Å, parallel), +1.00 (4 at 8.01 Å, opposed), −0.30 (2 at 8.99 Å, opposed), −0.17 (4 at 8.99 Å, parallel).", "All of one atom's couplings add up to: U −1.14 meV. In such a sum each counts as positive where it favours this order. The model fades them out between 7 and 14 Å, and each sum is of the faded ones, though the chief couplings are given whole. Pairs that the crystal's symmetry relates have different couplings in this order, which no Heisenberg model on a rigid lattice would give. The couplings are therefore averaged, and then add up to: U −2.45 meV. In the model, parallel spins lie 3.9 meV per spin below this order, with the structure held.", "Cooled in UppASD, the model ends in another collinear order, 5.0 meV per spin below this order. In that state the U–U pairs at 8.01 Å that are opposed in this order have a mean cosine of +1.00, and the U–U pairs at 8.99 Å that are parallel in this order have a mean cosine of −1.00. That is for the averaged couplings. With those that were calculated, a small turn lowers this order's energy markedly, so a canted state or another order may lie lower.", "In a classical Monte Carlo (UppASD) the cooled state orders at 21 K, against 29 K in mean field. That state isn't the collinear order that was calculated. Couplings from small turns may not hold so far from the calculated order, so they suggest only that turning some spins would lower it. The Curie–Weiss temperature is +21 K for these classical spins.", "In our tests this response put near neighbours' couplings up to about 4 meV too far in favour of the order that it started from. With couplings as weak as these, that can decide whether the order is stable, and raise its temperature and its magnons' energies and speeds."]}, "run_times": {"this_property": ["r²SCAN single point (32 atoms, 24 k-points, spin-polarised, light settings): 91 s on 16 vCPUs (Intel Xeon).", "r²SCAN single point with exchange couplings (32 atoms, 32 k-points, spin-polarised): 10 min on 32 vCPUs (AMD EPYC).", "UppASD, classical Heisenberg Monte Carlo temperature scan with the model's ground state (2 spins and 24 couplings per cell, supercells of some thousands of spins): 21 s on 16 vCPUs (AMD EPYC).", "Together these used 6.0 vCPU-hours."]}}